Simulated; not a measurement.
{"formula": "Sc4RuGa", "space_group": "P4/mmm", "property": "electric field gradients and quadrupole couplings", "method": {"name": "r²SCAN", "program": "dft", "known_error": "In our tests on 74 crystals, none a known magnet or with a U, 83 quadrupole couplings lay typically 10% from the measured ones, but small ones can be far off, and in four salts with nearly degenerate d orbitals Fe's Mössbauer splittings were mostly 1.6 to 3 times too large."}, "notes": ["The gradients are for atoms at rest. Vzz is the tensor's principal value of largest size. A coupling is the size of eQVzz/h, for the isotope's tabulated quadrupole moment Q (Stone, IAEA, INDC(NDS)-0833, 2021). A site's number counts its element's sites in the structure's order.", "The gradients are those of the magnetic state, whose order, uneven filling of the orbitals or slight distortion can give a site a gradient or an asymmetry that the structure's symmetry forbids. Where it makes a site's atoms differ, the largest is given. An NQR line leaves out the hyperfine field of that order, which would split it.", "The remaining notes are on the crystal's structure and ground state.", "r²SCAN can give a metal moments that are too large, or that the real one lacks, and can choose the wrong order."], "caution": "Some of these results are doubtful; see the notes after them.", "values": {"sites": {"Sc1": {"Vzz_1e21_V_per_m2": 0.17, "asymmetry": 0.0, "isotope": "45Sc", "quadrupole_coupling_size_MHz": 0.929, "highest_NQR_line_MHz": 0.199}, "Sc2": {"Vzz_1e21_V_per_m2": 1.7, "asymmetry": 0.0, "isotope": "45Sc", "quadrupole_coupling_size_MHz": 9.05, "highest_NQR_line_MHz": 1.94}, "Ru": {"Vzz_1e21_V_per_m2": 2.78, "asymmetry": 0.0, "isotope": "101Ru", "quadrupole_coupling_size_MHz": 31.0, "highest_NQR_line_MHz": 9.29}, "Ga": {"Vzz_1e21_V_per_m2": -5.59, "asymmetry": 0.0, "Vzz_axis": "along c", "isotope": "69Ga", "quadrupole_coupling_size_MHz": 23.1, "highest_NQR_line_MHz": 11.6}}}, "structure": {"cell": {"a": 3.275, "c": 11.238}, "sites": [["Sc", "2g", 0, 0, 0.3431], ["Sc", "2h", 0.5, 0.5, 0.1339], ["Ru", "1a", 0, 0, 0], ["Ga", "1d", 0.5, 0.5, 0.5]], "relaxed_in": "r²SCAN", "starting_structure": "a calculated one from the Alexandria database"}, "ground_state": {"method": "r²SCAN", "program": "dft", "energy_above_hull_meV_per_atom": 74, "magnetic_order": "antiferromagnetic"}, "notes_on_the_results": {"notes": ["By Löwdin's projections, Ga's p orbital along the axis of Vzz holds 1.07 electrons, and the two across it 0.80 each on average. These counts move charge from anions to cations, so they compare only between sites with like neighbours, and to about 0.03 electron. In our tests such counts followed large changes of a gradient, but not always those of about 10%.", "At Sc1, Sc2 and Ru, a coarser mesh of k-points may change the gradient by up to a quarter, or by 0.04 × 10²¹ V/m² where it is small."]}, "run_times": {"this_property": ["r²SCAN single point with electric field gradients, 2 runs (12 atoms, spin-polarised): 20 s (484 k-points) and 31 s (784 k-points) on 16 vCPUs (AMD EPYC).", "r²SCAN single point (12 atoms, 512 k-points, spin-polarised): 29 s on 16 vCPUs (AMD EPYC).", "Together these used 21 vCPU-minutes."]}}